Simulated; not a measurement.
{"material": "amorphous Ta₇₅Zr₂₅ oxide", "family": "optical oxide films and glasses", "design": {"base": "Ta", "second": "Zr", "second_percent": 25, "third": null, "third_percent": 0, "fourth": null, "fourth_percent": 0}, "nominal_atomic_percent": {"O": 70.37, "Ta": 22.22, "Zr": 7.41}, "method": "One cell of this glass, which learned potentials quenched from the melt and DFT then relaxed. One cell's values scatter about the glass's. Springs kept the hot anions from pairing. So fast a quench leaves more disorder than a real glass has, and the composition may really crystallise or unmix. VASP then calculated the cells in r²SCAN+rVV10 at one k-point, without spin. A cell counts as relaxed if no force is over 0.15 eV/Å. A learned potential proposes how the ions follow a strain or a field, and directions in which it slides are pinned. That can leave one cell's modulus a fifth too high. The moduli are Voigt's averages, an upper bound. Neighbours are counted within 1.32 times the cation's usual distance to its three nearest anions, and their means are over the cations. The mean bond length averages each kind of bond's median. The formation energy is from the elements' crystals and molecules, whose runs had their own cutoff and k-meshes, with no correction. The electrons' responses are plain r²SCAN's. The spectrum is of independent electrons on a finer mesh, with the empty bands raised by HSE06's shift. Tauc's line is fitted where α is 30,000 to 200,000 per cm, and no gap is given where it ends well below the cells' lowest transitions. The index is at 633 nm, from ε∞ in a finite field, with that spectrum's dispersion.", "check_against_measurements": {"summary": "Against measurements on dense films and bulk glasses of oxides and oxynitrides, this method's mean error, and its root-mean-square error in a change, were: density 1% low and 5% (45 cases); Young's modulus 18% low and 21% (29 cases); index 1% high and 3% (34 cases); dielectric constant κ 3% low and 37% (76 cases); Tauc gap 13% low and 23% (31 cases, and 1 with no value). Over amorphous materials of all sorts, they were 1% high and 2% for 50 bond lengths, and 1% high and 13% for 53 coordination numbers. No formation energy or thermal conductivity was compared.", "properties": {"density": {"bar": "met", "least_change_taken_as_resolved": "12%"}, "Young's modulus": {"bar": "missed, with an error in a change of 21% (23% among films), against a bar of 11% and 64% for predicting no change", "least_change_taken_as_resolved": "26%"}, "refractive index": {"bar": "missed, with an error in a change of 4.1% among films, against a bar of 3.5% and 19% for predicting no change", "least_change_taken_as_resolved": "7%"}, "dielectric constant κ": {"bar": "missed, with an error in a change of 37% (45% among films), against a bar of 15% and 90% for predicting no change", "least_change_taken_as_resolved": "57%"}, "Tauc gap": {"bar": "missed, with an error in a change of 23%, against a bar of 9% and 39% for predicting no change", "least_change_taken_as_resolved": "26%"}, "mean bond length": {"bar": "missed, with an error in a change of 2.7% among films, against a bar of 2% and 22% for predicting no change", "least_change_taken_as_resolved": "4%"}, "mean coordination number": {"bar": "missed, with an error in a change of 13% (15% among films), against a bar of 10% and 69% for predicting no change", "least_change_taken_as_resolved": "17%"}}}, "atoms_in_the_cell": {"O": 71, "Ta": 22, "Zr": 8}, "density_g_per_cm3": 6.974, "youngs_modulus_gpa": 87.546, "mean_coordination": 5.667, "mean_bond_length_angstrom": 2.001, "formation_energy_ev_per_atom": -3.179, "bulk_modulus_gpa": 63.193, "shear_modulus_gpa": 34.491, "failures": [], "structure_from_the_learned_potential": {"cubic_cell_side_angstrom": 11.201, "positions_angstrom": {"O": [[8.613, 0.927, 2.298], [6.868, 1.299, 9.243], [3.441, 5.793, 10.615], [1.951, 1.22, 1.308], [9.081, 5.775, 6.207], [10.936, 4.047, 6.399], [6.827, 7.588, 6.612], [7.201, 10.655, 7.063], [2.892, 8.999, 1.052], [2.316, 6.839, 3.664], [9.845, 1.997, 10.631], [5.099, 4.406, 8.812], [10.748, 2.477, 1.981], [7.026, 4.392, 5.685], [0.728, 3.45, 0.082], [1.972, 2.314, 7.31], [5.402, 0.841, 5.896], [2.155, 4.183, 4.813], [10.603, 8.29, 8.995], [10.763, 8.261, 0.428], [7.582, 2.119, 6.216], [6.062, 1.633, 0.867], [1.102, 5.878, 0.473], [3.091, 9.384, 3.976], [9.449, 0.505, 8.365], [0.379, 10.437, 7.712], [9.226, 0.39, 4.959], [6.677, 1.652, 3.89], [4.943, 7.899, 10.849], [2.652, 5.018, 7.325], [7.411, 7.429, 1.079], [9.059, 3.303, 7.921], [4.219, 6.417, 2.186], [4.447, 6.563, 5.188], [0.48, 1.84, 4.708], [9.883, 5.775, 10.9], [4.523, 1.842, 8.698], [10.916, 10.926, 0.432], [8.428, 9.579, 9.613], [8.999, 9.249, 2.408], [5.566, 9.804, 9.393], [3.989, 2.899, 0.343], [0.35, 5.873, 8.745], [9.149, 8.901, 6.717], [0.778, 6.801, 5.873], [5.288, 8.639, 2.74], [4.268, 3.147, 6.201], [1.923, 8.111, 9.928], [3.252, 1.622, 3.991], [3.241, 10.54, 8.545], [2.556, 3.589, 9.612], [9.341, 3.06, 4.426], [4.653, 9.542, 6.311], [2.514, 0.297, 6.069], [5.201, 3.867, 3.738], [9.99, 7.839, 4.508], [8.658, 4.538, 1.62], [7.019, 6.843, 9.766], [5.867, 4.907, 11.171], [2.605, 4.216, 2.08], [4.498, 7.093, 8.222], [7.469, 7.403, 4.05], [1.244, 1.057, 9.677], [11.097, 11.067, 3.026], [7.704, 3.535, 10.22], [0.704, 8.502, 2.793], [6.867, 10.075, 1.121], [11.005, 5.562, 3.06], [4.759, 0.219, 2.643], [3.932, 11.195, 11.11], [6.953, 10.324, 3.88]], "Ta": [[8.675, 2.004, 9.184], [0.842, 5.367, 7.049], [10.189, 1.452, 3.504], [7.449, 0.307, 5.417], [2.427, 4.416, 0.234], [0.33, 7.167, 10.297], [5.883, 2.95, 5.198], [6.814, 0.541, 2.221], [8.878, 3.784, 6.061], [10.694, 9.604, 1.827], [0.387, 1.463, 0.115], [3.811, 1.191, 1.248], [5.124, 6.183, 9.884], [0.427, 7.026, 3.965], [9.743, 9.752, 8.25], [3.456, 8.122, 2.577], [3.544, 3.469, 8.08], [8.532, 7.427, 5.646], [2.13, 2.386, 5.265], [4.992, 7.693, 6.509], [7.155, 8.555, 2.595], [1.81, 0.353, 7.921]], "Zr": [[3.541, 9.28, 10.333], [5.473, 0.059, 8.015], [3.96, 10.956, 4.706], [5.781, 2.887, 10.317], [6.923, 8.789, 10.573], [3.644, 5.137, 3.601], [7.926, 5.431, 0.067], [10.61, 4.569, 1.337]]}}, "structure_relaxed_by_dft": {"cubic_cell_side_angstrom": 11.166, "positions_angstrom": {"O": [[8.615, 0.88, 2.28], [6.823, 1.31, 9.201], [3.395, 5.79, 10.545], [1.905, 1.218, 1.325], [9.132, 5.755, 6.169], [10.919, 3.964, 6.352], [6.841, 7.547, 6.609], [7.195, 10.632, 7.068], [2.869, 9.051, 1.068], [2.32, 6.803, 3.739], [9.777, 1.989, 10.632], [5.093, 4.392, 8.776], [10.718, 2.446, 1.957], [7.038, 4.399, 5.652], [0.726, 3.44, 0.059], [1.947, 2.347, 7.273], [5.421, 0.865, 5.866], [2.156, 4.186, 4.807], [10.58, 8.284, 8.941], [10.66, 8.203, 0.413], [7.6, 2.122, 6.201], [6.052, 1.652, 0.881], [1.084, 5.869, 0.488], [3.031, 9.368, 4.017], [9.428, 0.529, 8.356], [0.379, 10.435, 7.634], [9.239, 0.376, 4.964], [6.704, 1.643, 3.877], [4.91, 7.885, 10.812], [2.664, 5.04, 7.299], [7.355, 7.382, 1.095], [9.046, 3.344, 7.919], [4.111, 6.415, 2.124], [4.487, 6.535, 5.142], [0.509, 1.827, 4.655], [9.838, 5.72, 10.864], [4.471, 1.827, 8.659], [10.894, 10.857, 0.425], [8.39, 9.542, 9.567], [8.959, 9.185, 2.394], [5.54, 9.801, 9.381], [3.969, 2.909, 0.379], [0.339, 5.82, 8.715], [9.124, 8.898, 6.654], [0.752, 6.786, 5.891], [5.223, 8.586, 2.775], [4.27, 3.148, 6.159], [1.902, 8.087, 9.936], [3.255, 1.617, 3.89], [3.218, 10.506, 8.52], [2.568, 3.583, 9.594], [9.329, 3.023, 4.385], [4.69, 9.531, 6.279], [2.589, 0.367, 6.048], [5.208, 3.846, 3.68], [9.975, 7.87, 4.458], [8.62, 4.519, 1.658], [6.99, 6.816, 9.743], [5.824, 4.889, 11.15], [2.571, 4.171, 2.1], [4.495, 7.077, 8.179], [7.453, 7.344, 4.033], [1.218, 1.061, 9.636], [11.083, 10.976, 3.039], [7.664, 3.523, 10.211], [0.78, 8.407, 2.715], [6.825, 10.028, 1.128], [10.954, 5.518, 3.086], [4.783, 0.186, 2.643], [3.906, 0.043, 11.121], [6.946, 10.272, 3.879]], "Ta": [[8.624, 2.029, 9.161], [0.838, 5.317, 7.017], [10.159, 1.41, 3.487], [7.451, 0.295, 5.408], [2.413, 4.415, 0.243], [0.306, 7.127, 10.25], [5.897, 2.957, 5.16], [6.798, 0.535, 2.207], [8.892, 3.761, 6.034], [10.665, 9.535, 1.82], [0.352, 1.46, 0.122], [3.763, 1.226, 1.325], [5.094, 6.17, 9.851], [0.422, 6.99, 3.973], [9.702, 9.746, 8.201], [3.363, 8.118, 2.592], [3.528, 3.473, 8.038], [8.526, 7.397, 5.613], [2.152, 2.372, 5.221], [5.004, 7.668, 6.476], [7.099, 8.519, 2.601], [1.803, 0.385, 7.893]], "Zr": [[3.512, 9.291, 10.32], [5.431, 0.061, 7.986], [3.994, 10.916, 4.669], [5.733, 2.876, 10.298], [6.89, 8.762, 10.545], [3.639, 5.128, 3.58], [7.88, 5.415, 0.104], [10.571, 4.538, 1.35]]}}, "run_times": ["melt and quench on the learned potential PET-MAD-S 1.6 (with VASP's single points, to correct its pressure), 6 runs (98 to 101 atoms): 5,448 to 6,716 s each on 4 vCPUs (AMD EPYC, Intel Xeon).", "r²SCAN+rVV10 relaxation in VASP, 6 runs (98 to 101 atoms): 386 to 1,982 s each on 16 vCPUs (AMD EPYC, Intel Xeon).", "r²SCAN response to a field in VASP, 4 runs (98 to 101 atoms): 2,167 to 2,618 s each on 16 vCPUs (AMD EPYC).", "r²SCAN+rVV10 force constants in VASP, 4 runs (98 to 101 atoms): 397 to 826 s each on 16 vCPUs (AMD EPYC, Intel Xeon).", "r²SCAN+rVV10 elastic constants in VASP, 6 runs (98 to 101 atoms): 994 to 1,693 s each on 16 vCPUs (AMD EPYC, Intel Xeon).", "HSE06 levels in VASP, 4 runs (98 to 101 atoms): 252 to 282 s each on 16 vCPUs (AMD EPYC).", "r²SCAN optical spectrum in VASP, 4 runs (98 to 101 atoms): 648 to 1,214 s each on 16 vCPUs (AMD EPYC, Intel Xeon).", "r²SCAN response to a field in VASP (again, by damped steps, as the Born charges had missed their sum rule) (98 atoms): 3,393 s on 16 vCPUs (AMD EPYC)."]}